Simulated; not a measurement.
{"formula": "La8Mg2Al", "space_group": "C2/m", "property": "plasma frequency and Fermi velocity", "method": {"name": "r²SCAN", "program": "The DFT code and BoltzTraP2 26.3.1", "known_error": "In our tests on 28 metals, its plasma frequencies missed the measured ones by 13% in the median and were mostly too high, most of all in the magnets Fe and FeSn, at 1.7 and 2.6 times the measured."}, "notes": ["BoltzTraP2 interpolated the bands from 3724 irreducible k-points. The sums over the Fermi surface are at 300 K, without spin–orbit coupling. The plasma frequency is Drude's, unscreened. All electrons are taken to have one mean free path λ, which isn't calculated. Correlations that make electrons heavier are left out."], "values": {"plasma_frequency_eV": 2.34, "rms_fermi_velocity_1e5_m_per_s": 2.58, "resistivity_times_mean_free_path_1e-16_ohm_m2": 25.0, "lowest_plasma_frequency_eV": 2.02, "highest_plasma_frequency_eV": 2.49, "resistivity_times_mean_free_path_along_best_axis_1e-16_ohm_m2": 22.2, "resistivity_times_mean_free_path_along_worst_axis_1e-16_ohm_m2": 32.0}, "structure": {"cell": {"a": 17.216, "b": 5.554, "c": 9.027, "beta": 120.92}, "sites": [["La", "4i", 0.0868, 0, 0.4342], ["La", "4i", 0.1796, 0, 0.9531], ["La", "4i", 0.3688, 0, 0.821], ["La", "4i", 0.4275, 0, 0.2797], ["Mg", "4i", 0.2692, 0, 0.3883], ["Al", "2a", 0, 0, 0]], "relaxed_in": "r²SCAN", "starting_structure": "a calculated one from the Alexandria database"}, "ground_state": {"method": "r²SCAN", "program": "dft", "energy_above_hull_meV_per_atom": 47, "magnetic_order": "none"}, "notes_on_the_results": {"notes": ["The plasma frequency is 2.49 eV along b, 2.47 at 22° from [101] and 2.02 at 17° from [10−1], with a root mean square of 2.34. On their own k-mesh, these sums have 1.06 states per eV and atom at the Fermi level.", "The resistivity times λ is 22.2 × 10⁻¹⁶ Ω m² along b, 22.7 at 23° from [101] and 32.0 at 16° from [10−1], with a harmonic mean of 25.0."]}, "run_times": {"this_property": ["r²SCAN single point with band energies, 10 runs (11 atoms, 120 k-points): from 15 s (bands at 64 k-points) to 1.7 min (bands at 1,862 k-points) on 16 vCPUs (AMD EPYC), summing to 7.5 min.", "BoltzTraP2, band interpolation and Boltzmann transport, 4 runs (11 atoms): from 3 s (8 bands, 64 irreducible k-points) to 8 s (9 bands, 1,351 irreducible k-points) on 4 vCPUs (Intel Xeon), summing to 17 s.", "BoltzTraP2, band interpolation and Boltzmann transport (11 atoms, 9 bands, 3,724 irreducible k-points): 33 s on 32 vCPUs (AMD EPYC).", "Together these used 2.3 vCPU-hours."]}}